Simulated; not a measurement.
{"formula": "InZrBr5", "space_group": "C2/c", "property": "electric field gradients and quadrupole couplings", "method": {"name": "r²SCAN+rVV10", "program": "dft", "known_error": "In our tests on 74 crystals, 83 quadrupole couplings of various elements lay typically 10% from the measured ones, and within 25% four times in five, though small ones can be far off."}, "notes": ["The gradients are for atoms at rest. Vzz is the tensor's principal value of largest size. A coupling is the size of eQVzz/h, for the isotope's tabulated quadrupole moment Q (Stone, IAEA, INDC(NDS)-0833, 2021). A site's number counts its element's sites in the structure's order.", "Spin–orbit coupling is left out, which can move the gradients at and beside In. In our tests it moved some heavy elements' by next to nothing, and Bi's in Bi₂Se₃ by over half.", "The remaining notes are on the crystal's structure and ground state.", "The gap of a halide in r²SCAN+rVV10 is typically 25 to 35% too narrow, by our tests."], "caution": "Some of these results are doubtful; see the notes after them.", "values": {"sites": {"In": {"Vzz_1e21_V_per_m2": -3.7, "asymmetry": 0.85, "isotope": "115In", "quadrupole_coupling_size_MHz": 69.1, "highest_NQR_line_MHz": 10.8}, "Zr": {"Vzz_1e21_V_per_m2": 14.9, "asymmetry": 0.34, "isotope": "91Zr", "quadrupole_coupling_size_MHz": 63.5, "highest_NQR_line_MHz": 18.6}, "Br1": {"Vzz_1e21_V_per_m2": 26.3, "asymmetry": 0.51, "Vzz_axis": "along c (towards a neighbouring Zr)", "isotope": "79Br", "quadrupole_coupling_size_MHz": 196, "highest_NQR_line_MHz": 102}, "Br2": {"Vzz_1e21_V_per_m2": -11.5, "asymmetry": 0.6, "Vzz_axis": "at 84° to its shortest bond (to Zr)", "isotope": "79Br", "quadrupole_coupling_size_MHz": 85.9, "highest_NQR_line_MHz": 45.4}, "Br3": {"Vzz_1e21_V_per_m2": 9.2, "asymmetry": 0.47, "Vzz_axis": "towards a neighbouring Zr", "isotope": "79Br", "quadrupole_coupling_size_MHz": 68.6, "highest_NQR_line_MHz": 35.6}}}, "structure": {"cell": {"a": 12.239, "b": 7.412, "c": 10.896, "beta": 114.12}, "sites": [["In", "4e", 0, 0.4967, 0.25], ["Zr", "4a", 0, 0, 0], ["Br", "4e", 0, 0.0539, 0.25], ["Br", "8f", 0.1169, 0.3019, 1.0328], ["Br", "8f", 0.196, 0.1753, 0.6168]], "relaxed_in": "r²SCAN+rVV10", "starting_structure": "a calculated one from the Alexandria database"}, "ground_state": {"method": "r²SCAN+rVV10", "program": "dft", "energy_above_hull_meV_per_atom": 84, "magnetic_order": "none"}, "notes_on_the_results": {"notes": ["By Löwdin's projections, Br1's p orbital along the axis of Vzz holds 1.65 electrons, and the two across it 1.85 each on average; Br2's p orbital along the axis of Vzz holds 1.84 electrons, and the two across it 1.74 each on average; Br3's p orbital along the axis of Vzz holds 1.71 electrons, and the two across it 1.82 each on average. These counts move charge from anions to cations, so they compare only between sites with like neighbours, and to about 0.03 electron. In our tests an imbalance of under 0.2 electron followed the gradient poorly.", "Where the asymmetry is near 1, Vzz's sign and axis say little.", "The remaining notes are on the crystal's structure and ground state.", "The crystal's relaxation moved far from the starting structure."]}, "run_times": {"this_property": ["r²SCAN+rVV10 single point with electric field gradients (14 atoms, 96 k-points): 9 s on 16 vCPUs (AMD EPYC).", "r²SCAN+rVV10 single point (14 atoms, 96 k-points): 10 s on 16 vCPUs (AMD EPYC).", "Together these used 5.1 vCPU-minutes."]}}